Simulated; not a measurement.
{"formula": "SrAg2MnV2O8", "space_group": "C2/c", "property": "relaxed structure and formation energy", "method": {"name": "r²SCAN+U (U = 1.7 eV on Mn and 1 eV on V)", "program": "dft", "known_error": "On oxides and halides with a U in our tests, it missed measured formation enthalpies by 0.03 eV per atom and volumes by 1% on average. Its competing phases and elements may have used any of our builds. Put on one zero, their energies agreed within 0.13 meV per atom in nine of ten, but about one magnetic run in fifty ended in another state."}, "notes": ["DFT took every step of the relaxation. No distortion of lower symmetry was looked for, except any that an order of spins or orbitals brings, so the crystal may be unstable against one.", "The hull is built from a list of measured and predicted phases of these elements, in the same method. Most of those were relaxed by a learned potential and then loosely by DFT, which in a few left the potential's cell as it was.", "The energies of the metals with a U, and of O₂, F₂ and Cl₂, each have a shift that is fitted to measured formation enthalpies.", "A label such as O1 counts that element's sites, in the structure's order.", "Our list of phases has no other structure of this formula, so none was compared.", "In our tests on oxides, the gap in r²SCAN with a U missed measured ones by 0.5 eV on average, and was about as often too wide as too narrow.", "r²SCAN+U can choose the wrong magnetic order, or give one to a crystal that really has none."], "caution": "Some of these results are doubtful; see the notes after them.", "structure": {"cell": {"a": 9.764, "b": 5.605, "c": 13.789, "beta": 90.55}, "sites": [["Ag", "8f", 0.1623, 0.4484, 0.0959], ["Sr", "4e", 0, 0.9169, 0.25], ["Mn", "4a", 0, 0, 0], ["V", "8f", 0.1735, 0.4607, 0.3696], ["O", "8f", 0.0724, 0.2088, 0.3812], ["O", "8f", 0.112, 0.308, 0.9401], ["O", "8f", 0.1589, 0.097, 0.5977], ["O", "8f", 0.1677, 0.4408, 0.7536]], "relaxed_in": "r²SCAN+U (U = 1.7 eV on Mn and 1 eV on V)", "before_relaxation": {"source": "a measured one from the Crystallography Open Database", "space_group": "C2/c", "cell": {"a": 9.702, "b": 5.588, "c": 13.894, "beta": 90.41}, "sites": [["Ag", "8f", 0.1639, 0.4553, 0.0944], ["Sr", "4e", 0, 0.9288, 0.25], ["Mn", "4a", 0, 0, 0], ["V", "8f", 0.1728, 0.4642, 0.3703], ["O", "8f", 0.0726, 0.2131, 0.3844], ["O", "8f", 0.1099, 0.3016, 0.9362], ["O", "8f", 0.1592, 0.0901, 0.5955], ["O", "8f", 0.1689, 0.4475, 0.7546]]}}, "values": {"formation_energy_eV_per_atom": -2.122, "energy_above_hull_meV_per_atom": 23, "band_gap_eV": 1.99, "gap_is_direct": false, "least_direct_gap_eV": 2.21, "density_g_per_cm3": 5.18, "volume_Å3_per_atom": 13.48, "magnetic_order": "ferromagnetic", "kind_of_order_is_decided_in_this_method": false, "net_moment_μB_per_formula_unit": 5.0, "dimensions_of_bonding": 3, "is_polar": false, "nearest_neighbours_Å": {"V–O": 1.69, "Mn–O": 2.12, "Ag–O": 2.26, "Sr–O": 2.53}, "neighbours": {"Ag": "8 O at 2.26 to 3.06 Å [1 more O at 3.31 Å]", "Sr": "8 O (6 at 2.53 to 2.62 and 2 at 3.10 Å) [2 more O at 3.34 Å]", "Mn": "6 O (2 at 2.12, 2 at 2.14 and 2 at 2.21 Å) [MnO₆ octahedron, angles 84 to 96°]", "V": "4 O (1 at 1.69, 1 at 1.72 and 2 at 1.73 Å) [VO₄ tetrahedron]", "O1": "1 V at 1.73 Å, 1 Mn at 2.14 Å (V–O–Mn 135°), 1 Sr at 2.53 Å and 2 Ag at 2.68 and 2.99 Å", "O2": "1 V at 1.73 Å, 1 Mn at 2.21 Å, 2 Ag at 2.34 and 2.68 Å and 1 Sr at 3.10 Å", "O3": "1 V at 1.72 Å, 1 Mn at 2.12 Å (V–O–Mn 144°), 1 Ag at 2.55 Å and 1 Sr at 2.62 Å", "O4": "1 V at 1.69 Å, 1 Ag at 2.26 Å (V–O–Ag 145°) and 1 Sr at 2.59 Å"}, "shortest_distances_of_other_pairs_Å": {"Ag–V": 3.16, "Ag–Mn": 3.25, "Sr–V": 3.47, "Sr–Mn": 3.48, "Mn–V": 3.58, "Ag–Sr": 3.74, "Ag–Ag": 3.87}, "lowest_mixture_of_other_formulas": [{"formula": "SrAg2V4O12", "space_group": "P4/nbm", "share_of_atoms": 0.339, "formation_energy_eV_per_atom": -2.21, "structure_is_from": "the Materials Project"}, {"formula": "Sr2V2O7", "space_group": "P-1", "share_of_atoms": 0.295, "formation_energy_eV_per_atom": -2.94, "structure_is_from": "the Materials Project"}, {"formula": "AgMnO2", "space_group": "C2/m", "share_of_atoms": 0.214, "formation_energy_eV_per_atom": -1.402, "structure_is_from": "the Materials Project"}, {"formula": "Mn2V2O7", "space_group": "C2/m", "share_of_atoms": 0.098, "formation_energy_eV_per_atom": -2.33}, {"formula": "Ag", "share_of_atoms": 0.054}], "energy_above_that_mixture_meV_per_atom": 23}, "measured": ["Measured at an unlisted temperature: a = 9.702 Å, b = 5.588 Å, c = 13.894 Å and β = 90.41° (Zeitschrift für Naturforschung B 53, 279, 1998; COD 2002150). The relaxed volume is 0.2% larger. In the measured cell, the relaxed fractional coordinates put every atom within 0.07 Å of its measured place.", "Measured: volume 13.45 Å³/atom (diffraction)."], "notes_on_the_results": {"notes": ["The lowest orders that were compared lie within 1 meV per magnetic atom of each other, so in this method the crystal would order only below about 10 K, if at all, unless other pairs of spins couple more strongly.", "Through its 8 O, Ag shares faces with 1 Sr and 1 Mn, edges with 2 Ag, 2 Sr, 2 Mn and 3 V, and corners with 6 Ag, 1 Sr and 2 V. Through its 8 O, Sr shares faces with 2 Ag and 2 Mn, edges with 4 Ag and 2 V, and corners with 2 Ag and 4 V. Through its 6 O, Mn shares faces with 2 Ag and 2 Sr, edges with 4 Ag, and corners with 6 V. Through its 4 O, V shares edges with 3 Ag and 1 Sr, and corners with 2 Ag, 2 Sr and 3 Mn.", "The formation energy is relative to fcc Ag, fcc Sr (ferromagnetic in r²SCAN, unlike the real metal; the moments lower that metal by about 8 meV per Sr atom), Mn's fitted energy, V's fitted energy and O₂'s fitted energy.", "The magnetic order is undecided, since the lowest states are too close to rank with confidence.", "Occupations of the d shells' natural orbitals, out of 1 for each spin, with U = 1.7 eV on Mn and 1 eV on V: Mn, majority 0.99 × 3, 0.97, 0.96 and minority 0.10, 0.08, 0.03 × 3; V, majority 0.37 × 2, 0.36, 0.31, 0.30 and minority 0.35, 0.34, 0.33, 0.29, 0.28.", "The band gap runs from the top of the valence bands at the zone-boundary point k = (1, 0, 0) in the majority spin to the bottom of the conduction bands at Γ in the other. The least direct gap within one spin lies at the zone-boundary point k = (0.5, 0.5, 0). Here k is in the reciprocal axes of the conventional cell."]}, "run_times": {"relaxation_and_ground_state": ["The learned potential PET-OMat, first guess at the structure, which DFT may not use (28 atoms): 11 s on 4 vCPUs (AMD EPYC).", "r²SCAN+U single point, 3 runs (28 atoms, spin-polarised): from 24 s to 50 s (both of those: 30 k-points) on 4 vCPUs, summing to 1.8 min.", "r²SCAN+U single point, 35 runs (spin-polarised): from 10 s (28 atoms, 30 k-points, light settings) to 63 s (112 atoms, 2×2×2 k-mesh, light settings) on 16 vCPUs, summing to 16 min.", "r²SCAN+U single point (28 atoms, 120 k-points, spin-polarised): 4 s on one H100 GPU.", "r²SCAN+U relaxation (28 atoms, 30 k-points, spin-polarised, 6 steps): 5 s on one H100 GPU.", "r²SCAN+U relaxation (28 atoms, 16 k-points, spin-polarised, 6 steps): 49 s on 4 vCPUs (Intel Xeon Platinum 8488C).", "r²SCAN+U relaxation (28 atoms, 30 k-points, spin-polarised, 2 steps): 10 s on 16 vCPUs (AMD EPYC).", "r²SCAN+U single point with band energies (28 atoms, 120 k-points, bands at 64 k-points, spin-polarised): 4 s on one H100 GPU.", "r²SCAN+U single point with band energies (28 atoms, 120 k-points, bands at 25 k-points, spin-polarised): 35 s on 16 vCPUs (AMD EPYC).", "Together these used 4.7 vCPU-hours and 13 s of an H100."]}}